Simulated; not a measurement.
{"formula": "Tl2VBr5", "space_group": "Cmcm", "property": "orbital make-up of the electronic states", "method": {"name": "r²SCAN+U+rVV10 (U = 1 eV on V), with Löwdin's projections of the states", "program": "our DFT code", "known_error": "In our tests on eleven compounds of Cr to Ni, VASP's U, which acts on other orbitals than our DFT code's, gave the d states 1 to 9 points more of the valence edge, in one made the lowest empty state another band's, and moved the d states' centre up by up to 0.4 eV and the anion's p down by up to 0.6 in the five where those were compared, while another choice of orbitals often changes a share by 10 to 60% of itself."}, "notes": ["Our DFT code projects the states on free atoms' orbitals, made orthogonal by Löwdin's method, and our own script averages over energy, so counts and shares are approximate.", "A shell's centre is the mean energy of the middle 80% of its filled states, over all its element's atoms, and its marks are the means around their 10% and 90% points. Its count includes its share of the bonds, so a formally empty shell has one too.", "Energies are from the valence-band top, and states are counted down to −17 eV. A shell may have gaps between its marks, so its centre is a mean and needn't be a level. Weight in a distant band can pull a mark far out, and the centre too.", "The U lowers the filled states of the shell that it acts on and raises the empty ones, so these figures depend on its size.", "The shares of the highest filled and the lowest empty state are means over any states that are degenerate with them. Those within 0.3 eV can differ, since a flatter band nearby can outweigh that state.", "The rest of the states lies in shells that aren't named, such as most elements' outer s, or in no orbital, as between the atoms. Most metals' empty p shells aren't projected on, so their neighbours' counts and shares take in part of that weight.", "These states are calculated without spin–orbit coupling, which would split Br 4p and Tl 6p.", "The remaining notes are on the crystal's structure and ground state.", "In our tests on five chlorides and bromides, the gap in r²SCAN with a U was up to 1.5 eV too narrow.", "r²SCAN+U+rVV10 can choose the wrong magnetic order, or give one to a crystal that really has none."], "caution": "The crystal's structure or ground state is in some doubt; see the notes after the results.", "values": {"filled_shells": {"Tl 6s": {"electrons_per_atom": 2.0, "centre_eV": -3.55, "lower_mark_eV": -4.9, "upper_mark_eV": -0.6}, "Tl 6p": {"electrons_per_atom": 0.8, "centre_eV": null, "lower_mark_eV": null, "upper_mark_eV": -1.0}, "V 3d": {"electrons_per_atom": 3.5, "centre_eV": -1.73, "lower_mark_eV": -3.8, "upper_mark_eV": -0.2}, "Br 4p": {"electrons_per_atom": 5.4, "centre_eV": -1.95, "lower_mark_eV": -3.8, "upper_mark_eV": -0.6}}, "shares_within_0.3_eV_of_the_valence_band_top_percent": {"Br 4p": 51, "V 3d": 38, "Tl 6s": 10, "Tl 6p": 2, "the rest": 1}, "shares_within_0.3_eV_of_the_conduction_band_bottom_percent": {"V 3d": 82, "Br 4p": 14, "Tl 6p": 2, "Tl 6s": 1, "the rest": 1}, "shares_of_the_highest_filled_state_percent": {"Br 4p": 53, "V 3d": 24, "Tl 6s": 22, "the rest": 1}, "shares_of_the_lowest_empty_state_percent": {"V 3d": 83, "Br 4p": 12, "Tl 6p": 3, "Tl 6s": 1}}, "structure": {"cell": {"a": 11.432, "b": 8.936, "c": 10.033}, "sites": [["Tl", "8g", 0.2294, 0.247, 0.25], ["V", "4a", 0, 0, 0], ["Br", "4c", 0, 0.9144, 0.25], ["Br", "8e", 0.2225, 0, 0], ["Br", "8f", 0, 0.2739, 0.055]], "relaxed_in": "r²SCAN+U+rVV10 (U = 1 eV on V)", "starting_structure": "a calculated one, made by putting other elements into a structure from the Materials Project or the Crystallography Open Database and relaxing it with the learned potential PET-OMat"}, "ground_state": {"method": "r²SCAN+U+rVV10", "program": "our DFT code", "energy_above_hull_meV_per_atom": 27, "magnetic_order": "antiferromagnetic"}, "notes_on_the_results": {"notes": ["Part of Tl 6p lies far down, among the s bands, which pull its lower mark down to −14.4 eV, and can pull its centre too, which comes out at −4.44 eV, so neither is given as a value.", "The remaining notes are on the crystal's structure and ground state.", "The electrons with a U may settle in several states, and this is the lowest that a search found in this cell."]}, "run_times": {"this_property": ["Our DFT code, r²SCAN+U+rVV10 single point with density of states (32 atoms, 3×3×3 k-mesh, 210-point k-mesh for the density of states, spin-polarised): 2.6 min on 16 vCPUs (AMD EPYC)."]}}